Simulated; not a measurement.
{"formula": "SrPo", "space_group": "Fm-3m", "property": "large polarons", "method": {"name": "r²SCAN+rVV10, by Fröhlich's model and Feynman's solution of it, from the band masses, the Born charges and the vibrations at Γ, with the response to a field in r²SCAN", "program": "dft", "known_error": "In our tests on six simple semiconductors and halides, the electrons' coupling lay within 20% of the value that follows from measurements in five (listed by Devreese, arXiv:cond-mat/0004497) and was half of it in CuCl (whose measured phonon we took from memory), and holes, edges of d or f bands and compounds of Pb, Bi or Po weren't tested."}, "notes": ["Spin–orbit coupling is left out. Where an edge is made of the levels of Po, other than s levels, it can change that carrier's mass severalfold, and the other values change with the mass.", "Masses are in electron masses, at the polar phonons' energy from each band edge, and α is the Fröhlich coupling. The model leaves out short-range forces, which can trap a carrier whatever its α.", "The remaining notes are on the crystal's structure and ground state.", "Rough estimates, from structures that learned potentials relaxed, put some other structures of this formula higher, and DFT didn't calculate them.", "Nearly all the compounds of Po from which the hull is built are copies of like elements' compounds, so a missing competing phase is likelier than usual.", "Without spin–orbit coupling, the gap in r²SCAN+rVV10 of a compound of Pb, Bi or Po can be far wider than the real one, as it is in PbTe and Bi₂Te₃.", "With spin–orbit coupling a gap in r²SCAN+rVV10 is usually too narrow, so it needn't be nearer the real one than the gap without."], "structure": {"cell": {"a": 6.811}, "sites": [["Sr", "4a", 0, 0, 0], ["Po", "4b", 0.5, 0.5, 0.5]], "relaxed_in": "r²SCAN+rVV10", "starting_structure": "a measured one from the Crystallography Open Database"}, "values": {"electron_frohlich_coupling": 1.21, "electron_polaron_binding_meV": 22, "electron_polaron_mass_m_e": 0.44, "hole_frohlich_coupling": 1.32, "hole_polaron_binding_meV": 24, "hole_polaron_mass_m_e": 0.71, "mean_longitudinal_polar_phonon_meV": 18}, "ground_state": {"method": "r²SCAN+rVV10", "program": "dft", "energy_above_hull_meV_per_atom": 0, "magnetic_order": "none"}, "notes_on_the_results": {"notes": ["ε∞ is 6.16 and ε₀ is 11.0, and 1/ε∞ − 1/ε₀, as a mean over directions, is 0.0713. The longitudinal polar modes that screen most lie at about 18 meV.", "Electrons, at X: the conductivity mass is 0.34, and α uses ⟨√m⟩² = 0.38. Summed over the polar modes, α is 1.21, and with a mean phonon of 18 meV the length √(ħ/2mω) is 23.7 Å. The polaron is bound by 22.0 meV, and its mass is 0.44. With the band's anisotropy, the coupling is taken to add to the polaron's mass as α = 1.39 would in a round band. By direction and band, the masses run from about 0.25 to 1.2 or more, so one mass stands for them only roughly.", "Holes, at Γ: the conductivity mass is 0.56, and α uses ⟨√m⟩² = 0.45, over 3 bands. Summed over the polar modes, α is 1.32, and with a mean phonon of 18 meV the length √(ħ/2mω) is 21.8 Å. The polaron is bound by 23.9 meV, and its mass is 0.71. By direction and band, the masses run from about 0.12 to 0.81 or more, so one mass stands for them only roughly."]}, "run_times": {"this_property": ["r²SCAN+rVV10 finite-difference Γ-point phonons with their ground state (2 atoms, 6×6×6 k-mesh): 20 s on 4 vCPUs (AMD EPYC).", "r²SCAN DFPT permittivity and Born charges with their ground state (2 atoms, 6×6×6 k-mesh, 6×6×6 k-mesh for the field's response in a reduced basis, 10×10×10 k-mesh for the sum of the electric susceptibility): 27 s on 4 vCPUs (AMD EPYC).", "r²SCAN+rVV10 single point with band energies, 2 runs (2 atoms, 5×5×5 k-mesh): 4 s (bands at 56 k-points) and 4 s (bands at 49 k-points) on 4 vCPUs (AMD EPYC).", "Together these used 3.7 vCPU-minutes."]}}